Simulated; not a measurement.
{"formula": "Sc3CrO6", "space_group": "R-3", "property": "relaxed structure and ground state", "method": {"name": "PBE+U (U = 2.8 eV on Cr)", "program": "dft", "in_general": "The crystal is relaxed with density functional theory in a plane-wave PAW code, using PBE+U, with spin. That is PBE, a GGA functional, with Dudarev's U of 2.4 eV on V, 2.8 eV on Cr, 3.9 eV on Mn, 3.5 eV on Fe, 3.32 eV on Co, 6.2 eV on Ni, 4.38 eV on Mo and 6.2 eV on W. DFT starts from a learned potential's guess (PET-MAD or PET-OMat) where that lies near the starting structure, and from the starting structure too where the guess goes far. A few collinear magnetic orders are tried wherever a moment survives, and the relaxation keeps the starting symmetry unless such an order, or an order of the orbitals, lowers it. All this is at 0 K, for perfectly ordered crystals, without zero-point energy, spin–orbit coupling or long-range dispersion forces. Each U acts on the metal's d orbitals, made orthogonal to its neighbours' orbitals. The values are those that Wang et al. use (2021, Sci. Rep. 11, 15496), but we refitted V's, Cr's and Fe's to measured enthalpies, since theirs act on other orbitals and are too strong on these. With a U the d electrons can settle in several states. So where a magnetic ion's electrons have a choice of orbitals, or a magnet has little or no gap, the DFT code searches for the lowest state within the cell. Where its orbitals have less symmetry than the crystal, the atoms are free to follow.", "caveats": ["The reference energies of O₂, F₂, Cl₂ and each metal with a U, and most values of U, were fitted to measured formation enthalpies, which may have included this crystal's."]}, "values": {"volume_Å3_per_atom": 11.61, "density_g_per_cm3": 4.05, "formation_energy_eV_per_atom": -3.485, "band_gap_eV": 3.0, "least_direct_gap_eV": 3.0, "magnetic_order": "ferromagnetic", "net_spin_moment_μB_per_formula_unit": 3.0, "largest_atomic_spin_moment_μB": 2.48}, "structure": {"cell": {"a": 8.83, "c": 10.314}, "sites": [["Sc", "18f", 0.0423, 0.2669, 0.2057], ["Cr", "3a", 0, 0, 0], ["Cr", "3b", 0, 0, 0.5], ["O", "18f", 0.0249, 0.2097, 0.4012], ["O", "18f", 0.0273, 0.1864, 0.8775]], "relaxed_in": "PBE+U (U = 2.8 eV on Cr)", "starting_structure": "a calculated one from the Alexandria database", "before_relaxation": {"space_group": "R-3", "cell": {"a": 8.86, "c": 10.345}, "sites": [["Sc", "18f", 0.0423, 0.267, 0.2058], ["Cr", "3a", 0, 0, 0], ["Cr", "3b", 0, 0, 0.5], ["O", "18f", 0.025, 0.2104, 0.4011], ["O", "18f", 0.0273, 0.1868, 0.8772]]}}, "notes_on_the_results": {"notes": ["Relaxed Sc₃CrO₆: space group R-3, 20 atoms in the primitive cell, 11.61 Å³ per atom, 4.05 g/cm³", "Neighbours: Sc has 6 O at 2.06 to 2.19 Å. Cr1 has 6 O at 1.99 Å [CrO₆ octahedron, angles 84 to 96°]. Cr2 has 6 O at 2.03 Å [CrO₆ octahedron, angles 83 to 97°]. O1 has 1 Cr at 2.03 Å and 3 Sc (1 at 2.06 and 2 at 2.19 Å). O2 has 1 Cr at 1.99 Å and 3 Sc (2 at 2.11 and 1 at 2.15 Å). The shortest Sc–Cr distance is 3.05 Å and Sc–Sc 3.25 Å.", "Formation energy: −3.485 eV per atom, from hcp Sc (space group P6_3/mmc), Cr's fitted energy and O₂'s fitted energy.", "Magnetism: undecided, since the lowest states are too close to rank with confidence. One has opposed spins and no net moment, and the results here are for another, which is ferromagnetic, with a net moment of 3.00 μB per formula unit (μ₀M = 0.301 T). The moments within atomic spheres, whose radii are about 0.4 of each atom's shortest bond and so grow with it, are Cr1 2.42, Cr2 2.48 μB.", "This is the lowest state found from eight collinear starts. On the structure relaxed from parallel spins, rougher runs with fewer k-points give the states these energies in meV per Cr, by the share of pairs that are opposed: parallel, 0; all of Cr1–Cr2 at 5.16 Å, 1/3 at 5.38 Å and 2/3 of Cr2–Cr2 at 6.15 Å, +0.1; half of Cr1–Cr2 at 5.16 Å, half at 5.38 Å and all of Cr2–Cr2 at 6.15 Å, +0.1. With the full k-points, and relaxed only where that promised a gain, the best other state lies 0.1 meV per Cr higher. The gap depends on the order: in PBE+U and on the same k-points, the other state, with opposed spins and no net moment, has a gap that is 0.10 eV wider. In the rougher runs, an opposed order at +0.1 meV per Cr has a gap in PBE+U that is 0.26 eV wider than parallel spins'. The list leaves out further states, from +0.2 up.", "Occupations of the d shells' natural orbitals, out of 1 for each spin, with U = 2.8 eV on Cr: Cr1, majority 0.98 × 3, 0.33 × 2 and minority 0.24 × 2, 0.09 × 3; Cr2, majority 0.99 × 3, 0.32 × 2 and minority 0.23 × 2, 0.09 × 2, 0.07.", "Band gap (PBE+U): 3.00 eV, direct, at the zone-boundary point k = (0.5, 0.5, 0). Both edges belong to the majority spin. Here k is in the reciprocal axes of the conventional cell."]}, "run_times": {"this_calculation": ["The learned potential PET-OMat, first guess at the structure, which DFT may not use (20 atoms): 12 s on 4 vCPUs (AMD EPYC).", "PBE+U single point, 4 runs (spin-polarised): from 5 s (20 atoms, 32 k-points, light settings) to 20 s (40 atoms, 16 k-points, light settings) on 4 vCPUs, summing to 48 s.", "PBE+U single point, 10 runs (spin-polarised): from 5 s (20 atoms, 196 k-points) to 71 s (80 atoms, 54 k-points) on 16 vCPUs, summing to 3.5 min.", "PBE+U relaxation (20 atoms, 54 k-points, spin-polarised, 6 steps): 8 s on 16 vCPUs (Intel Xeon).", "PBE+U single point (20 atoms, 32 k-points, light settings): 6 s on 4 vCPUs (AMD EPYC).", "PBE+U single point with band energies, 3 runs (20 atoms, 6×6×6 k-mesh, spin-polarised): from 9 s (bands at 62 k-points) to 21 s (bands at 38 k-points) on 16 vCPUs, summing to 39 s.", "Together these used 73 vCPU-minutes."]}}